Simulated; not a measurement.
{"material": "amorphous Si₃N₄", "defect": "interstitial Au", "method": "These results are calculated by density functional theory, in the hybrid HSE06 unless a key names another functional. The film is modelled by 6 periodic cells, with no surface, which were chosen from 32 for a low energy, a wide gap and few dangling bonds. First learned NEP potentials quenched them from the melt at about 20 K/ps and a chosen density, with springs against gas molecules, and the learned PET-MAD-S 1.6 annealed those. r²SCAN then aged each by keeping whichever of over 100 local disturbances lowered it, and r²SCAN+rVV10 relaxed it to zero stress. Plain r²SCAN then relaxed its atoms once more. Each site is a random hollow of a cell. The film only relaxes about the defect, and isn't melted or annealed with it, so an impurity that was there during growth may be bonded otherwise. The search can move the defect by a bond or more, and to another place at each charge. Our plane-wave PAW DFT code relaxed each charge at fixed volume and spin, first in r²SCAN (500 eV) from distorted starts and from the neighbouring charges' structures, and then in HSE06 (450 eV) from the best of those, at Γ. Spin–orbit coupling and zero-point motion are left out. Charged cells have Kumagai and Oba's correction, and vertical levels that of Gake et al., both in our own code, with the film's dielectric constants from perturbation theory in r²SCAN, at Γ in one to three of its cells.", "known_error": "In our tests, mostly on vacancies, H and main-group guests in oxides and nitrides, a site's thermodynamic level in HSE06 moved by 0.05 eV in VASP at the same structures (root mean square), by 0.2 in a cell four times as large, and by 0.2 with 60% more starts, which moved a mean of six sites by 0.1. Most hardly moved, and a few by 1 eV or more. Those starts moved HSE06's vertical levels by 0.4 eV, and formation energies in both HSE06 and r²SCAN by 0.2, apart from two sites in Si₃N₄. Where we compared them, HSE06's gaps of such cells lay from about 1.5 eV under measured ones (SiO₂ and AlN) to about 1 over (Nb₂O₅), so whether a level near an edge is in a real film's gap isn't settled.", "check_against_measurements": "We found no measured level of an identified defect in an amorphous nitride. In HSE06, eleven vertical levels in amorphous oxides were 0.9 eV from measured absorption, photoemission and detrapping energies (root mean square), which misses our bar of 0.6, though an absorption also has the attraction that these leave out. The error in a change was 1.2 eV, against 2.1 for predicting none. HSE06's thermodynamic levels in two silicate glasses failed against redox potentials in melts: under 80% of pairs were in order, and changes were worse than predicting none. A melt compensates each charge and these cells don't, and the errors follow the defect's charge, by about 1 eV for each unit.", "definitions": "A level is the Fermi level at which two relaxed charges are equal in energy, whatever barrier lies between them. A vertical level keeps the atoms of its first charge, and has no attraction between electron and hole. Each method's edges are its own highest filled and lowest empty levels of the same cell with nothing added. They can be tail states, and they and the film's own traps can lie on the miscoordinated atoms that a fast quench leaves. U is the level at which a charge gains an electron less that at which it loses one. It is given only at sites where every carrier is on or beside the defect, and the spin on the Au changes in both steps with no bond between anions made or broken, so its mean needn't be the difference of the mean levels. A carrier counts as spread if under about half of it lies in a sphere of 15 atoms' volume. So small a cell can't hold a shallow, hydrogen-like state. A state with no unpaired electron is spin-restricted. Each method has its own state of each charge, which is the lowest that it found, except that one with a spread carrier has to be 0.7 eV lower to count, and one with a carrier trapped elsewhere 0.5 eV. Charges that weren't tried can be lower, as the film itself can trap further carriers. A bond is any contact within 0.45 Å of the covalent radii's sum that no third atom bridges at over 80°. Formation energies have the Fermi level at the method's own valence edge, and exchange atoms with fcc Au. They leave out what the glass itself gained, where undoing the defect shows a gain. If the Au held all the change, its formal valence would be the charge. An atom's spin or share is that in its Voronoi cell.", "charges_tried": ["+3", "+2", "+1", "0", "−1"], "site": "2 of 6", "place_angstrom": [0.75, 8.42, 9.74], "the_host_cells_atoms_by_number_of_bonds_in_r2scan": {"N": {"2": 1, "3": 60, "4": 3}, "Si": {"4": 46, "5": 2}}, "structure_before_relaxing_made_from_the_r2scan_host": {"lattice_angstrom": [[10.619, -0.158, -0.106], [-0.158, 10.69, -0.141], [-0.106, -0.141, 10.479]], "positions_angstrom": {"N1": [0.55, 4.46, 7.62], "N2": [4.6, 6.64, 1.6], "N3": [0.06, 0.04, 9.48], "N4": [8.17, 7.61, 5.54], "N5": [5.01, 1.41, 7.91], "N6": [9.99, 6.92, 7.73], "N7": [3.79, 0.19, 2.84], "N8": [1.54, 6.43, 2.78], "N9": [5.34, 2.45, 2.53], "N10": [9.63, 4.79, 9.61], "N11": [8.57, 9.39, 0.23], "N12": [2.85, 2.61, 3.83], "N13": [8.96, 4.4, 1.33], "N14": [6.06, 8.9, 1.23], "N15": [9.39, 5.34, 3.94], "N16": [0.97, 1.73, 7.36], "N17": [8.9, 1.53, 7.37], "N18": [7.3, 2.91, 9.3], "N19": [1.65, 4.62, 5.12], "N20": [2.07, 8.1, 8.61], "N21": [0.48, 9.07, 1.73], "N22": [0.34, 3.34, 2.8], "N23": [2.88, 5.61, 7.9], "N24": [4.03, 3.67, 6.18], "N25": [1.42, 6.94, 6.08], "N26": [4.28, 9.87, 5.14], "N27": [3.47, 9.45, 0.34], "N28": [5.15, 1.53, 4.97], "N29": [1.36, 10.52, 4.1], "N30": [-0.05, 8.21, 4.43], "N31": [8.09, 2.64, 3.16], "N32": [10.11, 2.69, 4.92], "N33": [9.4, 1.93, 0.3], "N34": [3.03, 3.09, 8.62], "N35": [6.72, 2.96, 6.47], "N36": [8.3, 8.12, 2.8], "N37": [1.63, 1.11, 1.49], "N38": [6.93, 7.29, 7.66], "N39": [3.98, 5.3, 3.74], "N40": [2.85, 8.22, 4.15], "N41": [4.43, 7.19, 9.51], "N42": [4.89, 9.41, 8.45], "N43": [5.58, 4.73, 8.1], "N44": [5.77, 7.71, 4.06], "N45": [2.2, 6.57, 0.4], "N46": [4.1, 1.62, 0.25], "N47": [9.72, 0.06, 5.54], "N48": [6.36, 5.55, 5.37], "N49": [7.35, 0.08, 9.34], "N50": [6.81, -0.2, 6.52], "N51": [6.74, 5.3, 2.7], "N52": [0.83, 9.57, 6.78], "N53": [9.88, 0.44, 2.74], "N54": [7.0, 0.95, 1.13], "N55": [2.98, 3.95, 1.55], "N56": [4.83, 7.48, 6.45], "N57": [7.17, 5.92, -0.07], "N58": [9.87, 6.99, 0.83], "N59": [8.34, 4.55, 7.32], "N60": [5.41, 4.22, 0.36], "N61": [8.78, 9.35, 7.65], "N62": [2.68, 0.18, 8.81], "N63": [6.59, 10.54, 3.47], "N64": [0.72, 2.88, 10.04], "Si65": [0.19, 9.79, 5.16], "Si66": [4.62, 8.1, 0.63], "Si67": [0.58, 10.62, 2.52], "Si68": [3.36, 0.32, 1.18], "Si69": [1.91, 2.86, 2.38], "Si70": [5.16, 2.37, 6.41], "Si71": [6.01, 0.01, 8.06], "Si72": [3.22, 4.07, 4.69], "Si73": [8.54, 7.73, 7.23], "Si74": [5.89, 0.03, 5.09], "Si75": [6.84, 1.52, 2.72], "Si76": [4.31, 8.19, 5.04], "Si77": [7.69, 1.59, 10.31], "Si78": [8.51, -0.06, 6.72], "Si79": [5.98, 5.63, 1.19], "Si80": [5.6, 5.83, 3.87], "Si81": [3.21, 9.35, 9.07], "Si82": [0.13, 4.29, 4.31], "Si83": [1.45, 7.29, 4.33], "Si84": [6.7, 8.83, 2.92], "Si85": [3.69, 1.57, 9.02], "Si86": [9.71, 1.98, 3.33], "Si87": [8.93, 9.93, 9.21], "Si88": [9.95, 3.58, 0.15], "Si89": [8.23, 4.39, 2.87], "Si90": [1.65, 5.39, 6.66], "Si91": [4.47, 3.08, 1.15], "Si92": [3.94, 4.32, 7.79], "Si93": [1.3, 3.11, 8.44], "Si94": [10.22, 1.64, 6.21], "Si95": [6.99, 10.07, 0.37], "Si96": [4.25, 1.71, 3.57], "Si97": [9.39, 8.5, 1.46], "Si98": [3.05, 5.73, 2.02], "Si99": [9.09, 7.19, 4.14], "Si100": [6.51, 7.19, 5.89], "Si101": [0.37, 1.46, 0.15], "Si102": [1.14, 0.17, 8.07], "Si103": [8.85, 5.76, 0.32], "Si104": [7.93, 2.86, 7.65], "Si105": [2.77, 6.66, 9.3], "Si106": [0.94, 7.31, 1.36], "Si107": [5.31, 7.75, 8.09], "Si108": [6.71, 4.64, 6.7], "Si109": [2.96, 9.94, 4.0], "Si110": [6.38, 4.36, 9.57], "Si111": [0.9, 7.96, 7.35], "Si112": [9.78, 5.19, 8.0], "Au113": [0.75, 8.42, 9.74]}}, "gap_in_hse06_ev": 4.48, "gap_in_r2scan_ev": 3.59, "levels": [{"charges": "+3/+2", "above_valence_edge_in_hse06_ev": 0.12, "below_conduction_edge_in_hse06_ev": 4.36, "above_valence_edge_in_r2scan_ev": -0.44}, {"charges": "+2/+1", "above_valence_edge_in_hse06_ev": 0.14, "below_conduction_edge_in_hse06_ev": 4.33, "above_valence_edge_in_r2scan_ev": -0.41}, {"charges": "+1/0", "above_valence_edge_in_hse06_ev": 2.77, "below_conduction_edge_in_hse06_ev": 1.71, "above_valence_edge_in_r2scan_ev": 2.0}, {"charges": "0/−1", "above_valence_edge_in_hse06_ev": 2.12, "below_conduction_edge_in_hse06_ev": 2.36, "above_valence_edge_in_r2scan_ev": 1.48}, {"charges": "+1/−1", "above_valence_edge_in_hse06_ev": 2.45, "below_conduction_edge_in_hse06_ev": 2.03, "above_valence_edge_in_r2scan_ev": 1.74}], "vertical_levels": [{"from_charge": "+3", "to_charge": "+2", "above_valence_edge_in_hse06_ev": 1.13, "below_conduction_edge_in_hse06_ev": 3.35}, {"from_charge": "+2", "to_charge": "+3", "above_valence_edge_in_hse06_ev": -0.79, "below_conduction_edge_in_hse06_ev": 5.27, "notes_on_hse06": ["Here it lies within the valence band."]}, {"from_charge": "+2", "to_charge": "+1", "above_valence_edge_in_hse06_ev": 1.59, "below_conduction_edge_in_hse06_ev": 2.89}, {"from_charge": "0", "to_charge": "+1", "above_valence_edge_in_hse06_ev": 0.94, "below_conduction_edge_in_hse06_ev": 3.54}, {"from_charge": "0", "to_charge": "−1", "above_valence_edge_in_hse06_ev": 2.96, "below_conduction_edge_in_hse06_ev": 1.51}, {"from_charge": "−1", "to_charge": "0", "above_valence_edge_in_hse06_ev": 1.33, "below_conduction_edge_in_hse06_ev": 3.15}], "u_by_charge_in_hse06_ev": {"+2": 0.03, "+1": 2.63, "0": -0.65}, "states_in_hse06": [{"charge": "+3", "unpaired_electrons": 0, "carriers": "on or beside the defect", "lowest_of_the_charges_tried_at_fermi_levels": "below 0.12 eV", "formation_energy_in_r2scan_ev": 2.72, "correction_included_in_hse06_ev": 2.86, "bonds_of_the_added_Au": "N at 2.08, N at 2.09, N at 2.10, N at 2.16 Å", "other_minima": [{"uncorrected_energy_over_this_in_hse06_ev": 0.49, "unpaired_electrons": 2, "carriers": "some trapped elsewhere in the film"}], "unpaired_electrons_tried_in_either_method": [0, 2], "starts": {"HSE06": 2, "r²SCAN": 20}, "largest_force_ev_per_angstrom": 0.029, "relaxed_positions_of_atoms_that_moved_over_0.15_angstrom": {"N3": [0.16, -0.08, 9.53], "N20": [2.07, 8.22, 8.47], "N45": [1.8, 7.05, 0.07], "N58": [9.76, 6.9, 1.06], "Si81": [3.35, 9.44, 8.99], "Si98": [3.22, 5.61, 2.35], "Si105": [2.76, 6.73, 9.17], "Si106": [0.82, 7.14, 1.47], "Si111": [0.84, 7.98, 7.21], "Au113": [0.88, 8.77, 10.09]}}, {"charge": "+2", "unpaired_electrons": 1, "carriers": "on or beside the defect", "lowest_of_the_charges_tried_at_fermi_levels": "above 0.12 eV and below 0.14 eV", "formation_energy_in_r2scan_ev": 2.28, "correction_included_in_hse06_ev": 1.48, "bonds_of_the_added_Au": "N at 2.17, N at 2.20, N at 2.24, N at 2.41 Å", "atoms_with_most_spin": [{"atom": "Au113", "spin": 0.34}, {"atom": "N45", "spin": 0.3, "from_the_added_atom_angstrom": 2.4, "bonds": "Si at 1.69, Si at 1.71, Au at 2.41 Å"}, {"atom": "N20", "spin": 0.12, "from_the_added_atom_angstrom": 2.2, "bonds": "Si at 1.76, Si at 1.77, Si at 1.79, Au at 2.20 Å"}, {"atom": "N21", "spin": 0.1, "from_the_added_atom_angstrom": 2.2, "bonds": "Si at 1.79, Si at 1.79, Si at 2.00, Au at 2.17 Å"}], "unpaired_electrons_tried_in_either_method": [1], "starts": {"HSE06": 1, "r²SCAN": 21}, "largest_force_ev_per_angstrom": 0.017, "relaxed_positions_of_atoms_that_moved_over_0.15_angstrom": {"N20": [2.14, 8.17, 8.45], "N45": [1.9, 6.8, 0.09], "N58": [9.79, 6.92, 1.0], "Si98": [3.2, 5.62, 2.32], "Si106": [0.87, 7.14, 1.39], "Au113": [0.82, 8.8, 10.09]}}, {"charge": "+1", "unpaired_electrons": 0, "carriers": "on or beside the defect", "lowest_of_the_charges_tried_at_fermi_levels": "above 0.14 eV and below 2.45 eV", "formation_energy_in_r2scan_ev": 1.87, "correction_included_in_hse06_ev": 0.58, "bonds_of_the_added_Au": "N at 2.10, N at 2.16, N at 2.37, Si at 2.42 Å", "other_minima": [{"uncorrected_energy_over_this_in_hse06_ev": 0.32, "unpaired_electrons": 0}], "unpaired_electrons_tried_in_either_method": [0, 2], "starts": {"HSE06": 2, "r²SCAN": 14}, "largest_force_ev_per_angstrom": 0.036, "relaxed_positions_of_atoms_that_moved_over_0.15_angstrom": {"N45": [2.23, 6.38, 0.39], "Si106": [0.94, 7.12, 1.32], "Au113": [0.8, 8.84, 10.25]}}, {"charge": "0", "unpaired_electrons": 1, "carriers": "on or beside the defect", "formation_energy_in_r2scan_ev": 3.87, "bonds_of_the_added_Au": "N at 2.24, Si at 2.29, N at 2.34, N at 2.40, Si at 2.56 Å", "atoms_with_most_spin": [{"atom": "Au113", "spin": 0.3}, {"atom": "N6", "spin": 0.16, "from_the_added_atom_angstrom": 2.2, "bonds": "Si at 1.75, Si at 1.76, Si at 1.99, Au at 2.24 Å"}, {"atom": "Si87", "spin": 0.16, "from_the_added_atom_angstrom": 2.3, "bonds": "N at 1.70, N at 1.70, N at 1.73, Au at 2.29 Å"}], "other_minima": [{"uncorrected_energy_over_this_in_hse06_ev": 0.15, "unpaired_electrons": 1}], "unpaired_electrons_tried_in_either_method": [1], "starts": {"HSE06": 2, "r²SCAN": 16}, "largest_force_ev_per_angstrom": 0.051, "relaxed_positions_of_atoms_that_moved_over_0.15_angstrom": {"N6": [9.95, 6.83, 7.46], "N20": [2.3, 8.14, 8.38], "N45": [2.0, 6.72, 0.17], "N49": [7.11, 0.1, 9.37], "N58": [9.84, 6.95, 1.04], "Si87": [9.43, 9.43, 9.31], "Si98": [3.17, 5.64, 2.27], "Si111": [1.01, 8.01, 7.25], "Au113": [0.03, 7.65, 9.58]}}, {"charge": "−1", "unpaired_electrons": 0, "carriers": "on or beside the defect", "lowest_of_the_charges_tried_at_fermi_levels": "above 2.45 eV", "formation_energy_in_r2scan_ev": 5.35, "correction_included_in_hse06_ev": -0.15, "bonds_of_the_added_Au": "Si at 2.25, N at 2.39, N at 2.42, Si at 2.43, N at 2.44 Å", "unpaired_electrons_tried_in_either_method": [0], "starts": {"HSE06": 1, "r²SCAN": 16}, "largest_force_ev_per_angstrom": 0.021, "relaxed_positions_of_atoms_that_moved_over_0.15_angstrom": {"N6": [9.9, 6.75, 7.31], "N20": [2.41, 8.12, 8.33], "N45": [2.06, 6.7, 0.19], "N49": [7.11, 0.11, 9.38], "N58": [9.84, 6.92, 1.1], "Si78": [8.52, -0.07, 6.87], "Si87": [9.51, 9.35, 9.3], "Si98": [3.16, 5.65, 2.25], "Au113": [0.12, 7.63, 9.57]}}]}